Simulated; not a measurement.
{"formula": "GeTe", "space_group": "R3m", "property": "a dopant's or impurity's charge states, levels and formation energy", "of": {"defect": "interstitial K"}, "series": ["Guests between the atoms in GeTe (R3m)", "K between the atoms in different crystals"], "results": {"r²SCAN+rVV10": {"method": {"name": "r²SCAN+rVV10 supercell at one k-point, searched from several starting structures in PBEsol, with more supplied afterwards, corrected for its size, and set against HSE06's band edges, with the energies of the states that are stable or nearly so from a larger supercell of 100 atoms at four k-points", "program": "VASP 6.6.1 for the supercells and the alignment of the band edges, and our DFT code for the host's permittivities, gap in HSE06 and competing phases, with our own scripts for the search, the relaxations and the size correction", "known_error": "As it's run here, against 10 measured levels of interstitials (all in Si or Ge), this method was 0.08 eV off on average, or 7% of the gap (18% at worst), where guessing mid-gap is 27% off. Any that it didn't find in the gap (2) count as at its edge. That passed our mark. For impurities of all sorts it missed our pass mark in Ge, since it lacked over a fifth of the levels and it often mistook the change from one guest to another: 29 levels were 24% of the gap off on average, and mostly too high. The tests of the method as it's run here weren't blind: the calculation, and our rules for which values count, were refined after results on those cases had been seen, though nothing was fitted to them. Formation energies were checked only for 8 interstitial 3d metals in Si, and were 0.43 eV (16%) from measured ones on average, and mostly too low.", "formation_energies": "They are VASP's, all lowered by 0.05 eV, which is our DFT code's difference from it on single points at a charge of +1, each with its own elements. That is because VASP's PAW files here are lighter."}, "values": {"host_band_gap_in_HSE06_eV": 0.72, "stable_charges": [1], "further_charges_may_be_stable": true, "transition_levels": [], "formation_energy_with_fermi_level_at_valence_band_top_eV": {"+1": 2.44}, "formation_energy_with_fermi_level_in_mid_gap_eV": 2.8, "growth_for_these_energies": {"favours_the_defect": "most", "chemical_potentials_from_elements_at_0_K_eV": {"K": -2.15}, "in_equilibrium_with": ["elemental Ge", "solid K₂GeTe₃ (structure by analogy)"]}}, "bader_charges": {"method": "Bader's partition of r²SCAN+rVV10's density in our DFT code, on VASP's structures and spins, in units of e. They are usually much smaller than formal charges.", "by_the_cell's_charge": {"+1": {"guest": 0.73, "nearest_neighbours": [{"element": "Ge", "count": 1, "mean_charge": 0.32, "in_the_perfect_crystal": 0.39}, {"element": "Te", "count": 6, "mean_charge": -0.46, "in_the_perfect_crystal": -0.39}]}, "−1": {"guest": 0.73, "nearest_neighbours": [{"element": "Ge", "count": 2, "mean_charge": 0.19, "in_the_perfect_crystal": 0.39}, {"element": "Te", "count": 6, "mean_charge": -0.5, "in_the_perfect_crystal": -0.39}]}}}, "second_code": {"method": "Our DFT code repeated the stable states in r²SCAN+rVV10 as single points on VASP's structures and spins, with its own PAW files and its own energies of the elements. It then searched each for a lower electronic state, with the spin free and the atoms held. The structures, the band edges, any change in a larger supercell and any hydrogen-like estimate are taken from the first calculation, so those aren't checked.", "formation_energy_from_the_elements_in_mid_gap": {"VASP_eV": 0.71, "dft_eV": 0.66, "difference_as_percent": -7.1}, "search_by_charge": {"+1": "It found no state more than 0.05 eV lower.", "−1": "It found no state more than 0.05 eV lower."}}}, "HSE06": {"method": {"name": "HSE06 supercell at one k-point, with the atoms relaxed from where r²SCAN+rVV10 left them after a search in PBEsol, and from the structures that were supplied afterwards, and corrected for its size, with r²SCAN+rVV10's changes of energy in a larger supercell of 100 atoms at four k-points", "program": "Our DFT code, after the semilocal runs in VASP 6.6.1, with our own scripts for the search, the relaxations and the size correction", "known_error": "As it's run here, against 9 measured levels of interstitials (all in Si or Ge), this method was 0.13 eV off on average, or 12% of the gap (28% at worst), where guessing mid-gap is 26% off. Any that it didn't find in the gap (2) count as at its edge. That missed our pass mark, since it lacked over a fifth of the levels. It gave no value for 1 more. For impurities of all sorts it missed our pass mark in Ge, since it lacked over a fifth of the levels and it often mistook the change from one guest to another: 30 levels were 24% of the gap off on average, and mostly too high. The tests of the method as it's run here weren't blind: the calculation, and our rules for which values count, were refined after results on those cases had been seen, though nothing was fitted to them."}, "values": {"host_band_gap_eV": 0.72, "stable_charges": [1], "further_charges_may_be_stable": true, "transition_levels": []}}, "DD-RSH-CAM": {"method": {"name": "DD-RSH-CAM supercell at one k-point, with the atoms relaxed from where r²SCAN+rVV10 left them after a search in PBEsol, and from the structures that were supplied afterwards, and corrected for its size, with r²SCAN+rVV10's changes of energy in a larger supercell of 100 atoms at four k-points", "program": "Our DFT code, after the semilocal runs in VASP 6.6.1, with our own scripts for the search, the relaxations and the size correction", "known_error": "As it's run here, against 9 measured levels of interstitials (all in Si or Ge), this method was 0.23 eV off on average, or 20% of the gap (54% at worst), and mostly too high, where guessing mid-gap is 26% off. Any that it didn't find in the gap (2) count as at its edge. That missed our pass mark, since it lacked over a fifth of the levels. It gave no value for 1 more. For impurities of all sorts it missed our pass mark in Ge, since it lacked over a fifth of the levels and it often mistook the change from one guest to another: 30 levels were 23% of the gap off on average, and mostly too high. The tests of the method as it's run here weren't blind: the calculation, and our rules for which values count, were refined after results on those cases had been seen, though nothing was fitted to them."}, "values": {"host_band_gap_eV": 0.54, "stable_charges": [1], "further_charges_may_be_stable": true, "transition_levels": []}}}, "formation_energy_from_the_elements_in_mid_gap": {"about": "The guest comes from its element at 0 K, and any atom that it replaces returns to its own, so no compound limits their chemical potentials. The Fermi level is in the middle of HSE06's gap, and each method has its own lowest charge there. The elements have r²SCAN's structures and magnetic orders in each method, but for weak moments and moves worth under 0.05 eV, and any change that r²SCAN found in a larger supercell is added in each. Unless it's noted otherwise, the r²SCAN and rev-vdW-DF2 values are VASP's, shifted by our DFT code's difference from it on single points in r²SCAN. The HSE06 value comes from the same code and supercells as its levels, with no dispersion forces. The rev-vdW-DF2 value comes from single points in VASP on r²SCAN's structures and spins, at each charge within 0.5 eV of the lowest in r²SCAN. HSE06's and rev-vdW-DF2's formation energies haven't been checked against measurements.", "r²SCAN+rVV10": {"program": "VASP, shifted towards our DFT code", "charge": 1, "energy_eV": 0.66}, "HSE06": {"program": "our DFT code", "charge": 1, "energy_eV": 0.95, "by_charge_with_fermi_level_at_valence_band_top_eV": {"+1": 0.59}}, "rev-vdW-DF2": {"program": "VASP, shifted towards our DFT code", "charge": 1, "energy_eV": 1.02}, "agreement": {"on_the_sign": "they agree", "spread_eV": 0.36, "spread_as_percent_of_the_mean_size": 41}}, "explaining_quantities": {"about": "These are for the first supercell, and the charges that came out stable, except those whose energy is only an estimate. Each functional relaxes from the last one's structure, and stops once it's predicted to gain under 8 meV more (16 in r²SCAN, after its first step), so distances may be a few hundredths of an Å off its own minimum, or still the last one's. One k-point can split bonds that should be equal, by as much as 6% for a soft centre in a narrow gap, and so a splitting of that size doesn't show a real distortion. A guest's move off its site may be false too. Orbitals are Kohn–Sham ones at the supercell's one k-point, which misses the band edges, and count from that functional's own valence-band top with no correction for the cell's charge, so they aren't transition levels. The nearest atoms needn't all be bonded.", "host_band_edges_on_r²SCAN+rVV10's_structure_with_the_mean_potentials_aligned": {"r²SCAN+rVV10": {"valence_band_top_eV": 0.0, "conduction_band_bottom_eV": 0.52}, "HSE06": {"conduction_band_bottom_eV": 0.61}}, "host_static_permittivity_in_r²SCAN_principal_values": [39.2, 105.8, 105.8], "r²SCAN+rVV10": {"moments_and_shares": "within VASP's atomic spheres", "by_charge": {"+1": {"nearest_atoms_Å": {"Te": [3.17, 3.18, 3.19, 3.23, 3.3, 3.31], "Ge": [3.19]}, "largest_move_of_a_host_atom_Å": 2.91, "the_cell's_moment_μB": 0, "highest_filled_orbital": {"eV": -0.3, "percent_on_the_guest": 0}, "lowest_empty_orbital": {"eV": 0.55, "percent_on_the_guest": 1}}, "-1": {"is_settled": false, "nearest_atoms_Å": {"Te": [3.19, 3.2, 3.2, 3.23, 3.24, 3.27], "Ge": [3.48, 3.67]}, "largest_move_of_a_host_atom_Å": 3.43, "the_cell's_moment_μB": 0, "highest_filled_orbital": {"eV": -0.21, "percent_on_the_guest": 0}, "lowest_empty_orbital": {"eV": 0.67, "percent_on_the_guest": 0}}}}, "HSE06": {"moments_and_shares": "Hirshfeld's and Voronoi's, in our DFT code", "by_charge": {"+1": {"nearest_atoms_Å": {"Te": [3.18, 3.18, 3.2, 3.26, 3.33, 3.33], "Ge": [3.19]}, "largest_move_of_a_host_atom_Å": 2.9, "the_cell's_moment_μB": 0, "highest_filled_orbital": {"eV": -0.35, "percent_on_the_guest": 1}, "lowest_empty_orbital": {"eV": 0.82, "percent_on_the_guest": 1}}, "-1": {"is_settled": false, "nearest_atoms_Å": {"Te": [3.22, 3.22, 3.23, 3.23, 3.25, 3.32], "Ge": [3.48, 3.67]}, "largest_move_of_a_host_atom_Å": 3.42, "the_cell's_moment_μB": 0, "highest_filled_orbital": {"eV": -0.25, "percent_on_the_guest": 1}, "lowest_empty_orbital": {"eV": 0.95, "percent_on_the_guest": 0}}}}, "DD-RSH-CAM": {"moments_and_shares": "Hirshfeld's and Voronoi's, in our DFT code", "by_charge": {"+1": {"nearest_atoms_Å": {"Te": [3.18, 3.18, 3.19, 3.24, 3.33, 3.33], "Ge": [3.2]}, "largest_move_of_a_host_atom_Å": 2.91, "the_cell's_moment_μB": 0, "highest_filled_orbital": {"eV": -0.34, "percent_on_the_guest": 1}, "lowest_empty_orbital": {"eV": 0.62, "percent_on_the_guest": 1}}, "-1": {"is_settled": false, "nearest_atoms_Å": {"Te": [3.22, 3.23, 3.24, 3.24, 3.26, 3.32], "Ge": [3.48, 3.7]}, "largest_move_of_a_host_atom_Å": 3.42, "the_cell's_moment_μB": 0, "highest_filled_orbital": {"eV": -0.24, "percent_on_the_guest": 1}, "lowest_empty_orbital": {"eV": 0.72, "percent_on_the_guest": 0}}}}}, "structure": {"host": {"relaxed_in": "r²SCAN+rVV10", "relaxed_by": "our DFT code", "cell": {"a": 4.171, "c": 10.808}, "sites": [["Ge", "3a", 0, 0, 0], ["Te", "3a", 0, 0, 0.4678]], "starting_structure": "a calculated one from the Materials Project"}, "defect_in_r²SCAN+rVV10": {"supercell_vectors_Å": [[0.0, 0.0, -10.808], [10.428, 6.021, -3.603], [0.0, -12.042, -3.603]], "the_16_nearest_atoms_from_the_guest_by_charge_Å": {"+1": [["Te", -2.15, 1.32, -1.93], ["Te", 0.07, -2.52, -1.93], ["Te", 2.24, 1.29, -1.86], ["Ge", 0.51, 0.26, 3.14], ["Te", -2.24, -1.29, 1.93], ["Te", 0.14, 2.78, 1.78], ["Te", 2.5, -1.27, 1.76], ["Ge", -2.05, -1.19, -3.33], ["Ge", 0.07, 2.42, -3.34], ["Ge", 2.13, -1.16, -3.35], ["Ge", -2.1, -3.61, 0.27], ["Ge", -4.18, -0.01, 0.27], ["Ge", -2.08, 3.64, 0.25], ["Ge", 2.11, -3.63, 0.25], ["Ge", 2.18, 3.73, 0.23], ["Ge", 4.34, 0.02, 0.21]], "-1, not settled": [["Te", 2.13, 1.27, -2.0], ["Te", 0.02, -2.47, -2.03], ["Te", -2.23, -1.14, 2.0], ["Te", 2.26, -1.2, 1.97], ["Te", -0.07, 2.49, 2.08], ["Te", -1.95, 1.31, -2.27], ["Ge", -3.35, 0.81, 0.42], ["Ge", -2.02, 3.07, 0.1], ["Ge", 1.99, -3.58, 0.19], ["Ge", 2.01, 3.6, 0.36], ["Ge", 4.19, -0.08, 0.35], ["Ge", 2.08, -1.22, -3.49], ["Ge", -2.14, -3.7, 0.18], ["Ge", -2.02, -1.26, -3.64], ["Ge", 0.13, 2.47, -3.69], ["Ge", -0.01, -2.43, 3.81]]}}}, "notes": {"on all the methods": ["Charges from +1 to −1 were calculated, in a supercell of 50 atoms whose images lie 10.8 Å apart. There, at one mean-value k-point, away from Γ, VASP relaxed 37 defect structures with PBEsol, and then, with r²SCAN+rVV10, the best at each charge that the defect held. A relaxation stops, often at its first step in the second functional, once it is predicted to gain under 4 meV more in the first or 8 meV in the second (16 after its first step), and that gain is counted. One that runs out of steps may have up to 50 meV left. The size correction (after Kumagai and Oba) uses a static permittivity of 39 to 106 by axis. Of the structures in PBEsol, 24 began from random places, at charges of +1 and −1, and three of these came to no usable end. Where PBEsol left other forms near the best there, the lowest few were relaxed in r²SCAN+rVV10 too. Last, one in PBEsol began from the best structure of a nearby charge. That stage, with its finds carried to nearby charges, lowered the first supercell's own state by 0.52 eV at +1, 1.14 eV at 0 and 0.87 eV at −1. Since the first supercell's size can decide between close structures, one more of them, at a charge of −1, was relaxed in r²SCAN+rVV10 in a larger one too. No clearly lower state came of that. After all that, one more structure was supplied, since other runs of ours suggested a lower state or a further stable charge. At +1 there was one that we had reached by relaxations, at this charge or others, from a starting structure with the guest in a host atom's place and that atom beside it. That one was relaxed in r²SCAN+rVV10 in the first supercell and, if it was sound there, in the larger one, which decides. That lowered r²SCAN+rVV10's own state by 0.26 eV at +1. Each form that we had reached so was also tried in PBEsol at any nearby charge where it seemed promising, and only the best were supplied.", "At a charge of −1 the defect has more electrons than its kind usually holds. The extra electrons may be trapped on the host's atoms beside it, and no run shows whether they would be lower if trapped far away.", "But for what was supplied, only its likeliest places and some random ones were calculated, so a lower one may have been missed.", "A guest that takes a host atom's site, and leaves that atom between the others, can count as this defect too, but the search often misses such forms. The values aren't compared with those of the two as separate defects, which may cost less.", "At a charge of +1 and −1 it has in effect taken one Ge's site in the first supercell, so the atom without a site is the host's.", "Only the nearest neighbours are listed, so longer bonds may be left out.", "Every value leaves out spin–orbit coupling, which in r²SCAN+rVV10 narrows the host's gap by 0.10 eV (20%).", "The host was relaxed with its symmetry kept. On a coarser k-mesh that both codes took, VASP's gap with the supercell's PAW files differs from our DFT code's in HSE06 by −0.020 eV (−2.7%), and in DD-RSH-CAM by +0.030 eV (+5.5%).", "DD-RSH-CAM's share of exact exchange comes from the electronic permittivity in r²SCAN, and wasn't made self-consistent. Fitted to the screening in the random-phase approximation on r²SCAN's bands, its inverse range is 1.21 Å⁻¹.", "The search can still miss a lower structure. In 91 settled defects of a random sample, twelve further random starting structures at each charge that they held lowered the least energy at some Fermi level by over 0.1 eV in 11, in r²SCAN's first supercell. The median of those falls was 0.4 eV (17% of the gap), and the largest 1.9 eV. Counting unstable charges too, 27 of 424 states fell by over 0.1 eV. This record's values include no such further random structures.", "To scale any error here, 0.1 eV is 14% of this crystal's gap in HSE06. The tests and other runs of ours that the methods' notes cite mostly used earlier builds of the programs."], "on r²SCAN+rVV10": ["Aligned by the mean electrostatic potential, HSE06's valence-band top lies 0.11 eV below r²SCAN+rVV10's, and its conduction-band bottom 0.09 eV above r²SCAN+rVV10's, whose gap is 0.52 eV with the supercell's settings. Unless it is said below, a deep level stays put while those edges move, so its depth changes by that edge's shift.", "With r²SCAN+rVV10, VASP also relaxed the states that are stable or nearly so in a larger supercell, of 100 atoms whose images lie 14.0 Å apart, and corrected them likewise. That changed their energies by +0.09 eV at +1, −0.08 eV at 0 and +0.12 eV at −1. In that cell they and the perfect crystal were last relaxed with four k-points in place of one, which by itself changed their energies by up to 0.31 eV. One k-point had distorted the perfect crystal there, by 0.06 Å (root mean square), which the four undid. The first supercell keeps such a distortion, of 0.04 Å in r²SCAN+rVV10, so its structures are less sure. The results include those changes, while the structures and the relaxation that follows a capture are the first cell's. Any other charge takes the change of the nearest one that was repeated. Counting from the valence-band top, the first cell alone gave (+1/−1) at 0.49 eV. Not all of that is settled.", "At a charge of +1, it has 6 Te at 3.17 to 3.31 Å and 1 Ge at 3.19 Å, and one Ge atom has moved 2.9 Å away from it. At a charge of −1, it has 6 Te at 3.19 to 3.27 Å and 2 Ge at 3.48 to 3.67 Å, and one Ge atom has moved 3.4 Å away from it.", "From its element at 0 K, whatever else that would form, it costs 2.15 eV less.", "The following capture's numbers are only for information, and aren't settled, since the energy of one of its two charges isn't. At a charge of −1 the defect can capture a hole from the valence-band top, which frees 0.39 eV. Its luminescence isn't settled, since with the atoms held the charge of 0 didn't stay on the defect, so these numbers are only for information. The atoms then move, by 11.5 amu^½ Å in mass-weighted distance, and give 0.28 eV to phonons, so the emission peaks at 0.11 eV. By the forces that set off that motion, the phonons' mean energy is 8 meV, and so the Huang–Rhys factor is 37. That makes the band 0.11 eV wide at half its height in the cold, and 0.28 eV at 300 K. The two states' parabolas cross 0.01 eV up, which is the classical barrier to capture without light. Any error in HSE06's gap passes into these energies. This capture is at the level (0/−1), 0.39 eV above the valence-band top and 0.33 eV below the conduction-band bottom. That isn't among the levels above, since the state at a charge of 0 misses being stable by 0.11 eV where it comes nearest. In that state, with one unpaired electron and 51% of the atoms' spin on three Ge and one Te, it has 1 Ge at 3.09 Å and 6 Te at 3.13 to 3.38 Å, and one Ge atom has moved 2.9 Å away from it.", "A charge more negative than 0 would be unusual for this defect, and isn't counted. Whether a charge more negative than +1 is stable isn't known, since that turns on an energy that this method can't give.", "These numbers aren't settled, and are only for information. With the Fermi level at the valence-band top, the formation energy came out at 3.05 eV at a charge of 0 and 3.45 eV at −1. Counted from the valence-band top, the runs put the level (+1/−1) at 0.50 eV.", "The chemical potentials rest on energies at 0 K in r²SCAN+rVV10, by our DFT code, of the elements, the host and any competing phases, each relaxed within its symmetry and searched for lower magnetic states in small cells. Those phases were picked from lists of known and predicted crystals by earlier calculations and learned potentials' estimates, so one may have been missed. Unmeasured cells that seem to be only the host with a little of the guest weren't counted.", "The potentials depend on a compound of which our lists have no measured structure. If it isn't really so stable, the defect would usually cost less."], "on HSE06": ["Our DFT code then relaxed the perfect cell and four of the defect's structures in HSE06, on the same lattice but without dispersion forces. The perfect cell's atoms moved by up to 0.01 Å, which gained 0.01 eV, and the defect's structures were given the same moves beforehand. The valence-band top and the gap of 0.72 eV are HSE06's by our DFT code for the crystal's own cell, whose atoms were relaxed likewise, but on a k-mesh and with its symmetry kept. That hardly changed the gap.", "The study in r²SCAN has these doubts. A charge more negative than 0 would be unusual for this defect, and isn't counted. Whether a charge more negative than +1 is stable isn't known, since that turns on an energy that this method can't give. The hybrid started only from what was supplied, and from that study's structures, so a level beside a charge of −1 isn't settled here either.", "At each structure's end our DFT code searched for a lower electronic state, with the net spin free. The atoms were held in that search, so it can miss a state that is lower only once they have moved. For the states that count it found none more than 0.03 eV lower.", "Last, this hybrid relaxed the defect straight from each supplied structure. At +1 that gave the state that counts, whose gain on relaxing is from there.", "With r²SCAN+rVV10, VASP also relaxed the states that are stable or nearly so in a larger supercell, of 100 atoms whose images lie 14.0 Å apart, and corrected them likewise. That changed their energies by +0.09 eV at +1, −0.08 eV at 0 and +0.12 eV at −1. In that cell they and the perfect crystal were last relaxed with four k-points in place of one, which by itself changed their energies by up to 0.31 eV. One k-point had distorted the perfect crystal there, by 0.06 Å (root mean square), which the four undid. The first supercell keeps such a distortion, of 0.04 Å in r²SCAN+rVV10, so its structures are less sure. HSE06 wasn't run in that cell, and its energies at those charges are given the same changes. Any other charge takes the change of the nearest one that was repeated.", "As the Fermi level rises through the gap, the defect's charge seems to go from +1 to −1. (+1/−1) isn't settled, and came out 0.52 eV above the valence-band top and 0.20 eV below the conduction-band bottom. It takes more than one electron at once (negative U), and there the charge 0 lies 0.17 eV higher.", "Counting from the valence-band top, the study from r²SCAN+rVV10's energies, in the same gap, has (+1/−1) at 0.50 eV. Not all of that study's levels are settled.", "At a charge of +1, it has 6 Te at 3.18 to 3.33 Å and 1 Ge at 3.19 Å, and one Ge atom has moved 2.9 Å away from it. At a charge of −1, it has 6 Te at 3.22 to 3.32 Å and 2 Ge at 3.48 to 3.67 Å, and one Ge atom has moved 3.4 Å away from it.", "The defect's own relaxation in HSE06 gained 0.02 eV at +1, 0.04 eV at 0 and 0.05 eV at −1.", "The following capture's numbers are only for information, and aren't settled, since one of its two states isn't counted as stable. At a charge of 0 the defect can capture an electron from the conduction-band bottom, which frees 0.37 eV. The atoms then move, by 11.6 amu^½ Å in mass-weighted distance, and give 0.30 eV to phonons, so the emission peaks at 0.07 eV. Of that relaxation, 0.04 eV is the correction for the cell's size, mostly for the ions' polarisation beyond it. The motion and its forces are only those within the cell. By the forces that set off that motion, the phonons' mean energy is 10 meV, and so the Huang–Rhys factor is 30. That makes the band 0.13 eV wide at half its height in the cold, and 0.30 eV at 300 K. The two states' parabolas cross 0.00 eV up, which is the classical barrier to capture without light. Any error in HSE06's gap passes into these energies. This capture is at the level (0/−1), 0.35 eV above the valence-band top and 0.37 eV below the conduction-band bottom. That isn't among the levels above, since the state at a charge of 0 misses being stable by 0.17 eV where it comes nearest. In that state, with one unpaired electron and 44% of the atoms' spin on three Ge and one Te, it has 1 Ge at 3.10 Å and 6 Te at 3.17 to 3.40 Å, and one Ge atom has moved 3.0 Å away from it."], "on DD-RSH-CAM": ["Our DFT code then relaxed the perfect cell and four of the defect's structures in DD-RSH-CAM, on the same lattice but without dispersion forces. The perfect cell's atoms moved by up to 0.01 Å, which gained 0.01 eV, and the defect's structures were given the same moves beforehand. The valence-band top and the gap of 0.54 eV are DD-RSH-CAM's by our DFT code for the crystal's own cell, whose atoms were relaxed likewise, but on a k-mesh and with its symmetry kept. That narrowed the gap by 0.01 eV. DD-RSH-CAM's share of exact exchange falls from 100% at short range to 3% at long range, which is the inverse of the crystal's electronic permittivity, and is half way between at 0.4 Å.", "The study in r²SCAN has these doubts. A charge more negative than 0 would be unusual for this defect, and isn't counted. Whether a charge more negative than +1 is stable isn't known, since that turns on an energy that this method can't give. The hybrid started only from what was supplied, and from that study's structures, so a level beside a charge of −1 isn't settled here either.", "At each structure's end our DFT code searched for a lower electronic state, with the net spin free. The atoms were held in that search, so it can miss a state that is lower only once they have moved. For the states that count it found none more than 0.03 eV lower.", "Last, this hybrid relaxed the defect straight from each supplied structure. At +1 that gave the state that counts, whose gain on relaxing is from there.", "With r²SCAN+rVV10, VASP also relaxed the states that are stable or nearly so in a larger supercell, of 100 atoms whose images lie 14.0 Å apart, and corrected them likewise. That changed their energies by +0.09 eV at +1, −0.08 eV at 0 and +0.12 eV at −1. In that cell they and the perfect crystal were last relaxed with four k-points in place of one, which by itself changed their energies by up to 0.31 eV. One k-point had distorted the perfect crystal there, by 0.06 Å (root mean square), which the four undid. The first supercell keeps such a distortion, of 0.04 Å in r²SCAN+rVV10, so its structures are less sure. DD-RSH-CAM wasn't run in that cell, and its energies at those charges are given the same changes. Any other charge takes the change of the nearest one that was repeated.", "As the Fermi level rises through the gap, the defect's charge seems to go from +1 to −1. (+1/−1) isn't settled, and came out 0.39 eV above the valence-band top and 0.15 eV below the conduction-band bottom. It takes more than one electron at once (negative U), and there the charge 0 lies 0.15 eV higher by a hydrogen-like estimate.", "Counting from the valence-band top, the study from r²SCAN+rVV10's energies, in HSE06's gap of 0.7 eV, has (+1/−1) at 0.50 eV. That puts (+1/−1) 0.22 eV below HSE06's conduction-band bottom. Not all of that study's levels are settled.", "At a charge of +1, it has 6 Te at 3.18 to 3.33 Å and 1 Ge at 3.20 Å, and one Ge atom has moved 2.9 Å away from it. At a charge of −1, it has 6 Te at 3.22 to 3.32 Å and 2 Ge at 3.48 to 3.70 Å, and one Ge atom has moved 3.4 Å away from it.", "The defect's own relaxation in DD-RSH-CAM gained 0.01 eV at +1, 0.02 eV at 0 and 0.02 eV at −1."]}, "run_times": ["HSE06 single point, with a search for lower states, in our DFT code, 2 runs (50 to 51 atoms): 79 to 167 s each on 8 vCPUs (AMD EPYC).", "HSE06 relaxation, with a search for lower states, in our DFT code (50 atoms): 144 s on 8 vCPUs (AMD EPYC).", "HSE06 band edges of the host in our DFT code (2 atoms): 6 s on 16 vCPUs (AMD EPYC).", "HSE06 relaxation of the host's own cell in our DFT code (2 atoms): 12 s on 8 vCPUs (AMD EPYC).", "HSE06 band edges of the host in our DFT code (2 atoms): 37 s on 8 vCPUs (Intel Xeon).", "HSE06 relaxation, with a search for lower states, in our DFT code, 3 runs (51 atoms): 13 to 21 s each on one H200.", "DD-RSH-CAM single point, with a search for lower states, in our DFT code (50 atoms): 220 s on 8 vCPUs (AMD EPYC).", "DD-RSH-CAM relaxation, with a search for lower states, in our DFT code (50 atoms): 124 s on 8 vCPUs (AMD EPYC).", "DD-RSH-CAM band edges of the host in our DFT code (2 atoms): 9 s on 16 vCPUs (AMD EPYC).", "DD-RSH-CAM relaxation of the host's own cell in our DFT code (2 atoms): 9 s on 8 vCPUs (AMD EPYC).", "DD-RSH-CAM band edges of the host in our DFT code (2 atoms): 42 s on 8 vCPUs (Intel Xeon).", "DD-RSH-CAM relaxation, with a search for lower states, in our DFT code, 3 runs (51 atoms): 17 to 23 s each on one H200.", "HSE06 relaxation, with a search for lower states, in our DFT code (51 atoms): 14 s on one H100.", "DD-RSH-CAM relaxation, with a search for lower states, in our DFT code (51 atoms): 18 s on one H100.", "HSE06 single point of a reference in our DFT code (1 atoms): 9 s on 8 vCPUs (AMD EPYC).", "r²SCAN+rVV10 single point, with a search for lower states, in our DFT code, 3 runs (50 to 51 atoms): 37 to 101 s each on 8 vCPUs (AMD EPYC, AMD EPYC 9755, Intel Xeon).", "r²SCAN+rVV10 single point of a reference in our DFT code (1 atoms): 3 s on 8 vCPUs (Intel Xeon)."]}